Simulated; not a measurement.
{"formula": "CuH", "space_group": "P6_3mc", "property": "the elastic constants, and the bulk, shear and Young's moduli", "method": {"name": "small strains, starting from the crystal as relaxed in r²SCAN", "program": "our DFT code", "run_in": "r²SCAN", "as_run": ["Our DFT code strained the relaxed crystal, in r²SCAN."], "in_general": "The cell is strained slightly along each independent direction, its atoms are relaxed, and the elastic constants are read from the stresses, in the ground state's own method and magnetic order. The moduli are Hill's means for a dense polycrystal at 0 K. They say how a perfect crystal gives at first, and nothing of when it yields or breaks. Our DFT code, VASP or ABINIT gives the forces and stresses, and our own scripts fit the constants to them. Outside our DFT code they also relax the atoms, and they correct VASP's stress for its cutoff."}, "notes": ["Our DFT code strained the relaxed crystal, in r²SCAN."], "structure": {"cell": {"a": 2.83, "c": 4.539}, "sites": [["Cu", "2b", "1/3", "2/3", 0], ["H", "2b", "1/3", "2/3", 0.3802]], "relaxed_in": "r²SCAN", "starting_structure": "a measured one from the Crystallography Open Database"}, "values": {"bulk_modulus_in_GPa": 119, "shear_modulus_in_GPa": 37, "Young's_modulus_in_GPa": 100}, "notes_on_the_results": {"notes": ["Elastic constants in GPa (atoms relaxed under strains of about 1%, x along a and y in the plane of a and b): C₁₁ = 167, C₁₂ = 94.8, C₁₃ = 94.4, C₃₃ = 167, C₄₄ = 37.3.", "A polycrystal, by Hill's mean: bulk modulus 119 GPa, shear modulus 36.6 GPa, Young's modulus 99.7 GPa, Poisson's ratio 0.36."]}, "run_times": {"this_calculation": ["Our DFT code, r²SCAN relaxation in a fixed cell for the elastic constants, 2 runs (4 atoms, 2,025 k-points, 3 steps): 5 s each on 4 vCPUs (AMD EPYC).", "Our DFT code, r²SCAN relaxation in a fixed cell for the elastic constants, 2 runs (4 atoms, 2,025 k-points, 3 steps): 6 to 7 s each on 16 vCPUs (AMD EPYC).", "Together these used 4.1 vCPU-minutes."]}}